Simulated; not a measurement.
{"formula": "Cu2GaAlO4", "space_group": "P-3m1", "property": "lattice thermal conductivity", "of": {"temperature_K": 600}, "method": {"name": "the phonons' Boltzmann equation with three-phonon, four-phonon and isotope scattering, and wave-like tunnelling between branches, on forces from r²SCAN", "program": "The DFT code, phono3py 4.13 and FourPhonon 1.3, with our own scripts for the force constants", "known_error": "In our test of r²SCAN near 300 K on 7 crystals with such strongly damped phonons, it was typically a factor of 1.4 from the measured value, and mostly too low."}, "notes": ["Ga and Al are ordered here on sites with like surroundings, over which a real sample may mix them at random. The conductivity is the ordered model's. Scattering by disorder is left out, so the disordered alloy's may be several times lower, above all where it mixes unlike masses.", "The conductivity is a mean over directions, for the perfect lattice as it is at 0 K, whether or not that survives to this temperature.", "The force constants were fitted to the forces in 108 randomly displaced supercells, with Born charges found by perturbation theory with r²SCAN.", "The strongest bonds set the cubic forces' share, which says little of a loosely held atom.", "The carriers' medians are weighted by the heat that each mode carries, and that of the free path needn't be the product of the other two. These medians follow whichever modes still carry the heat, so more scattering can raise them.", "Branches are counted from the lowest at each wavevector.", "The phonons' mesh has 1,445 wavevectors, and a listed mode's share of the heat is that of all its equivalent wavevectors together. The modes nearest Γ also stand for the longer waves that the mesh misses, so their shares, and those of the lowest frequencies, depend on the mesh.", "Tunnelling between branches is in the conductivity, and is left out of the shares of the heat and of the medians.", "The grains' walls are taken to scatter every phonon. The values by axis within one grain have the bulk crystal's tunnelling.", "An element's sites are numbered in the order in which the structure lists them.", "Wavevectors q are in the reciprocal axes of the conventional cell.", "The remaining notes are on the crystal's structure and ground state.", "r²SCAN binds monovalent Cu in oxides too weakly against divalent Cu and the metal, by about 0.1 eV for each Cu atom in our test against measurement. So it makes Cu₂O unstable against CuO and Cu, though the real one is stable.", "r²SCAN puts Cu's and Ag's filled d levels too high, so such a compound's gap is typically 0.8 to 1.5 eV too narrow, and can close."], "caution": "Some of these results are doubtful; see the notes after them.", "structure": {"cell": {"a": 2.905, "c": 11.375}, "sites": [["Cu", "2d", "1/3", "2/3", 0.2534], ["Ga", "1a", 0, 0, 0], ["Al", "1b", 0, 0, 0.5], ["O", "2d", "1/3", "2/3", 0.0905], ["O", "2d", "1/3", "2/3", 0.4167]], "relaxed_in": "r²SCAN", "starting_structure": "a calculated one from the Open Quantum Materials Database"}, "values": {"conductivity_W_per_m_K": 16, "conductivity_by_axis_W_per_m_K": {"a": 14, "b": 14, "c": 21}, "isotopically_pure_conductivity_W_per_m_K": 16, "conductivity_in_100_nm_grains_W_per_m_K": 9.9, "conductivity_by_axis_within_one_100_nm_grain_W_per_m_K": {"a": 9.7, "b": 9.7, "c": 10}, "frequency_below_which_heat_is_carried_in_100_nm_grains_cm-1": {"50%": 167, "90%": 416}, "percent_of_heat_by_the_lowest_three_branches_in_100_nm_grains": 27, "lattice_thermal_diffusivity_mm2_per_s": 4.4, "isochoric_heat_capacity_MJ_per_m3_K": 3.66, "heat_carriers": {"median_free_path_nm": 41, "median_speed_km_per_s": 4.0, "median_lifetime_ps": 10, "percent_of_heat_capacity_that_carries_half_the_heat": 0.89}, "frequency_below_which_heat_is_carried_cm-1": {"50%": 81, "90%": 341}, "percent_of_heat_by_frequency_cm-1": {"0 to 50": 22, "50 to 100": 32, "100 to 150": 12, "150 to 200": 10, "200 to 250": 8, "250 to 300": 3, "300 to 350": 3, "350 to 400": 3, "400 to 450": 3, "over 450": 4}, "percent_of_heat_by_branch": {"1": 20, "2": 16, "3": 14, "4": 3, "5": 10, "6": 4, "7 to 24": 34}, "modes_that_carry_the_most_heat": [{"branch": 1, "at": "q = (1/17, 0, 0)", "equivalent_wavevectors": 6, "frequency_cm-1": 20, "speed_km_per_s": 2.7, "lifetime_ps": 320, "percent_of_heat": 5.7}, {"branch": 3, "at": "q = (0, 1/17, 1/5)", "equivalent_wavevectors": 6, "frequency_cm-1": 67, "speed_km_per_s": 7.5, "lifetime_ps": 31, "percent_of_heat": 3.6}, {"branch": 1, "at": "q = (0, 0, 1/5)", "equivalent_wavevectors": 2, "frequency_cm-1": 15, "speed_km_per_s": 2.6, "lifetime_ps": 780, "percent_of_heat": 3.4}, {"branch": 2, "at": "q = (0, 0, 1/5)", "equivalent_wavevectors": 2, "frequency_cm-1": 15, "speed_km_per_s": 2.6, "lifetime_ps": 780, "percent_of_heat": 3.4}, {"branch": 3, "at": "q = (1/17, 0, 1/5)", "equivalent_wavevectors": 6, "frequency_cm-1": 67, "speed_km_per_s": 7.5, "lifetime_ps": 28, "percent_of_heat": 3.2}, {"branch": 3, "at": "q = (0, 0, 1/5)", "equivalent_wavevectors": 2, "frequency_cm-1": 58, "speed_km_per_s": 9.7, "lifetime_ps": 52, "percent_of_heat": 3.1}, {"branch": 2, "at": "q = (1/17, 1/17, 1/5)", "equivalent_wavevectors": 12, "frequency_cm-1": 59, "speed_km_per_s": 5.5, "lifetime_ps": 26, "percent_of_heat": 2.5}, {"branch": 3, "at": "q = (1/17, 0, 0)", "equivalent_wavevectors": 6, "frequency_cm-1": 52, "speed_km_per_s": 5.9, "lifetime_ps": 25, "percent_of_heat": 2.3}], "heat_capacity_weighted_anharmonic_linewidth_percent_of_frequency": 4.5, "that_linewidth_without_four_phonon_scattering_percent": 1.8, "cubic_forces_at_classical_thermal_displacements_percent_of_harmonic": 23, "four_phonon_percent_of_heat_carrying_phonons_scattering": 14, "tunnelling_percent_of_conductivity": 3}, "ground_state": {"method": "r²SCAN", "program": "dft", "energy_above_hull_meV_per_atom": 10, "magnetic_order": "none"}, "notes_on_the_results": {"notes": ["The conductivity would be 22% higher without four-phonon scattering, and 1% lower in the relaxation-time approximation.", "Our own correction for the longest sound waves, which phono3py's mesh samples poorly, gives 11% of the conductivity.", "Tunnelling isn't calculated again for the mean values without four-phonon scattering, with one isotope of each element and in grains, but is held at 0.48 W/(m K).", "By the fitted force constants, the lowest optical mode at Γ is 65 cm⁻¹, moving the atoms mostly perpendicular to c, with 38% of its kinetic energy on O (24% on O2 and 14% on O1), 37% on Ga and 21% on Al; and the lowest mode of the waves that double the cell, at A, is 35 cm⁻¹, moving the atoms mostly perpendicular to c, with 51% of its kinetic energy on Ga, 27% on Cu and 22% on O (22% on O1). Under 40 cm⁻¹ the fit can be off by tens of cm⁻¹, and can hide a weak instability.", "At 600 K its phonons are strongly damped. Heat then also shifts their frequencies, which is left out, and can change the value by a third or more.", "A separate calculation of its harmonic spectrum, by frozen waves, found no imaginary mode at its own wavevectors."]}, "run_times": {"this_property": ["Drawing of randomly displaced supercells: 1 s on 4 vCPUs (AMD EPYC).", "r²SCAN single point, 54 runs (40 atoms): from 13 s to 29 s (both of those: 24 k-points) on 16 vCPUs, summing to 14 min.", "r²SCAN single point, 58 runs: from 13 s (24 atoms, 32 k-points) to 42 s (32 atoms, 24 k-points) on 4 vCPUs (AMD EPYC), summing to 24 min.", "r²SCAN DFPT permittivity and Born charges with their ground state (8 atoms, 225 k-points, further k-points of its own for the field's response): 12 s on 16 vCPUs (AMD EPYC).", "phono3py and FourPhonon, phonon Boltzmann transport with three-phonon scattering and randomly sampled four-phonon processes, after a fit of force constants to given forces (8 atoms, 1,445 three-phonon q-points): 5.7 min on 16 vCPUs (AMD EPYC).", "Together these used 7.0 vCPU-hours."]}}